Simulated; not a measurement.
{"formula": "Hf6PdSb2", "space_group": "P-62m", "property": "relaxed structure and formation energy", "method": {"name": "r²SCAN", "program": "dft", "known_error": "On compounds other than oxides and halides in our tests, it missed measured formation enthalpies by 0.06 eV per atom and volumes by 1.6% on average. Its competing phases and elements may have used any of our builds. Put on one zero, their energies agreed within 0.13 meV per atom in nine of ten, but about one magnetic run in fifty ended in another state."}, "notes": ["A learned potential took the relaxation's first steps, and DFT finished it. No distortion of lower symmetry was looked for, except any that an order of spins or orbitals brings, so the crystal may be unstable against one.", "The values with spin–orbit coupling rest on a further run, with no atom moved. All the others leave it out.", "The hull is built from a list of measured and predicted phases of these elements, in the same method. Most of those were relaxed by a learned potential and then loosely by DFT, which in a few left the potential's cell as it was.", "In our tests the cohesive energies of 22 transition metals missed by 0.4 eV per atom on average, and a compound carries its elements' errors in proportion.", "The states at the Fermi level are averaged over about 0.1 eV.", "A label such as Hf1 counts that element's sites, in the structure's order.", "The formation energy is relative to hcp Hf, fcc Pd (ferromagnetic in r²SCAN, unlike the real metal; the moments lower that metal by about 10 meV per Pd atom) and rhombohedral Sb.", "Our list of phases has no other structure of this formula, so none was compared."], "values": {"formation_energy_eV_per_atom": -0.557, "energy_above_hull_meV_per_atom": 0, "cohesive_energy_eV_per_atom": 5.82, "band_gap_eV": 0.0, "states_at_fermi_level_per_eV_per_atom": 0.51, "unenhanced_sommerfeld_coefficient_mJ_per_K2_per_mol_of_atoms": 1.21, "density_g_per_cm3": 12.42, "volume_Å3_per_atom": 21.11, "magnetic_order": "none", "formation_energy_with_spin_orbit_eV_per_atom": -0.559, "band_gap_with_spin_orbit_eV": 0.0, "states_at_fermi_level_with_spin_orbit_per_eV_per_atom": 0.51, "dimensions_of_bonding": 3, "is_polar": false, "nearest_neighbours_Å": {"Hf–Pd": 2.67, "Hf–Sb": 2.96}, "neighbours": {"Hf1": "4 Sb at 2.98 Å, 1 Pd at 3.13 Å and 8 Hf (2 at 3.24, 4 at 3.29 and 2 at 3.64 Å)", "Hf2": "2 Pd at 2.67 Å (86° apart), 2 Sb at 2.96 Å and 10 Hf at 3.24 to 3.64 Å", "Pd": "9 Hf (6 at 2.67 and 3 at 3.13 Å)", "Sb": "9 Hf (3 at 2.96 and 6 at 2.98 Å)"}, "shortest_distances_of_other_pairs_Å": {"Pd–Pd": 3.64, "Sb–Sb": 3.64}, "lowest_mixture_of_other_formulas": [{"formula": "Hf10PdSb5", "space_group": "I422", "share_of_atoms": 0.508, "formation_energy_eV_per_atom": -0.579, "structure_is_by_analogy": true}, {"formula": "Hf3Sb", "space_group": "I-4", "share_of_atoms": 0.254, "formation_energy_eV_per_atom": -0.439, "structure_is_from": "the Materials Project"}, {"formula": "Hf2Pd", "space_group": "I4/mmm", "share_of_atoms": 0.238, "formation_energy_eV_per_atom": -0.514, "structure_is_from": "the Materials Project"}], "energy_above_that_mixture_meV_per_atom": -29}, "structure": {"cell": {"a": 7.763, "c": 3.64}, "sites": [["Hf", "3f", 0.4029, 0, 0], ["Hf", "3g", 0.7489, 0, 0.5], ["Pd", "1a", 0, 0, 0], ["Sb", "2d", "1/3", "2/3", 0.5]], "relaxed_in": "r²SCAN", "before_relaxation": {"source": "a calculated one from the Alexandria database", "space_group": "P-62m", "cell": {"a": 7.802, "c": 3.643}, "sites": [["Hf", "3f", 0.4022, 0, 0], ["Hf", "3g", 0.7481, 0, 0.5], ["Pd", "1a", 0, 0, 0], ["Sb", "2d", "1/3", "2/3", 0.5]]}}, "notes_on_the_results": {"notes": ["The relaxed crystal is itself among the listed phases, one built by analogy with a form of Hf₆NiSb₂.", "No lower state came from starting with parallel spins."]}, "run_times": {"relaxation_and_ground_state": ["The learned potential PET-MAD, first guess at the structure, which DFT may not use (9 atoms): 13 s on 4 vCPUs (AMD EPYC).", "r²SCAN single point, 5 runs (9 atoms): from 12 s (250 k-points, light settings) to 31 s (686 k-points) on 4 vCPUs (AMD EPYC), summing to 1.9 min.", "r²SCAN relaxation (9 atoms, 250 k-points, 6 steps): 38 s on 4 vCPUs (AMD EPYC).", "r²SCAN single point with band energies (9 atoms, 275 k-points, bands at 132 k-points): 16 s on 16 vCPUs (AMD EPYC).", "r²SCAN single point with density of states (9 atoms, 128 k-points, 1,024-point k-mesh for the density of states): 43 s on 4 vCPUs (AMD EPYC).", "r²SCAN+SOC single point with density of states (9 atoms, 128 k-points, 1,024-point k-mesh for the density of states): 37 s on 16 vCPUs (AMD EPYC).", "Together these used 28 vCPU-minutes."]}}